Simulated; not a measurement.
{"property": "core-level binding energies and their shifts (XPS)", "surface": "β-Si₃N₄(0001) with 6.0 NH₂ and 6.0 NH per nm²", "species": "What this step leaves on the surface.", "step": "First ligand exchange, on β-Si₃N₄(0001) with 6.0 NH₂ and 6.0 NH per nm²: Si₂H₆ binds at N–H and loses SiH₃ as SiH₄", "equation": "N–H* + Si₂H₆ → N–SiH₃* + SiH₄", "notation": "A star marks what is bound to the surface. SiH₃ is silyl.", "molecules": ["Si₂H₆, disilane", "SiH₄, silane"], "structure_from": "r²SCAN+rVV10 in our DFT code relaxed it, after a search with a learned potential. In that functional the step's energy is -0.70 eV, where a negative one is downhill. That doesn't show that the step occurs, and the product may have lower forms.", "series": ["Core levels after a step on several surfaces: Si₂H₆ binds at X–H and loses SiH₃ as SiH₄, changing the surface", "Core levels after a step on β-Si₃N₄(0001) with 6.0 NH₂ and 6.0 NH per nm²: SiH₃L binds at N–H and loses L as HL, changing the ligand L", "Core levels after a step on β-Si₃N₄(0001) with 6.0 NH₂ and 6.0 NH per nm²: a precursor of Si binds at N–H and loses SiH₃ as SiH₄, changing the rest of the precursor", "Core levels after a step on β-Si₃N₄(0001) with 6.0 NH₂ and 6.0 NH per nm²: Si₂H₆ binds at N–H and loses L as HL, changing which ligand L reacts"], "slab": "The slab was cut from the bulk crystal, with five atomic planes. Its lowest layers are held at the bulk's places, and their cut bonds are capped with H. Its top was annealed with the learned potential PET-MAD-S 1.6, and r²SCAN+rVV10 then chose among several forms. Here its cell has 46 Si, 69 N and 47 H in all, on 1.50 nm², which makes 0.67 of the added species per nm². The crystal's own narrow channels run straight through the slab, to its held back.", "definition": "A binding energy is the energy that takes one electron out of that atom's core shell, with the other electrons relaxed and the nuclei held, as in the main line of an X-ray photoelectron spectrum (XPS). It counts from the clean face's vacuum level, with the substrate's own lines held where they are on the clean face, as spectra are aligned in practice. A measured spectrum counts from the sample's Fermi level, and so lies several eV lower, so it's the distances between the lines here, the substrate's included, that compare with one. A shift is this line less the other, so that a positive one is a higher binding energy. Its initial-state part is the change in the depth of the shell's Kohn–Sham level without a hole, and its final-state part is the rest, which is negative where the hole is better screened. Satellites, multiplets and vibrations are left out.", "method": "Plane-wave PAW DFT in VASP 6.6.1, in r²SCAN, HSE06 and PBEsol, all on that one structure, with a cutoff of 450 eV, real-space projectors, Gaussian smearing of 0.05 eV, the Γ point, and the Coulomb kernel cut off across the vacuum. The PAW files are Si_GW, N_GW and H. Each energy is the difference of two self-consistent total energies, with and without the hole (ΔSCF). The hole is spherical and has no spin, and the rest of the core is frozen. The runs have no spin. The electron leaves the slab. Our own classical correction turns the thin slab, with a hole in every cell, into a thick solid with one hole. It treats the hole as a charge in a layered dielectric (after Komsa and Pasquarello, Phys. Rev. Lett. 110, 095505, 2013), whose permittivity is the slab's own answer to a field in r²SCAN. With a hole the bands' fillings are held, with few or no empty bands, so VASP's warnings of too few bands and of their order are expected. The energy is minimised until a step gains under 3 meV, or for at most 16 steps (twice, if those still gain over 30), in PBEsol from the ground state's orbitals, and then in each other functional from the last one's. That aims at the state which grows out of the ground state, though where the hole pulls an empty level down, electrons can drift into it. Charges are Bader's, from critic2, and count the hole's own. They're only a rough guide to a shift, since a hole makes its atom's basin swell, and the border between two atoms of one element moves easily. So a species' gain of Bader electrons overstates what the hole draws from the slab, most of all where its atom is bonded to the surface. A bond here is a distance within about 0.4 Å of the sum of two covalent radii. For H that is 0.3 Å, so a line's fragment may be named without an H that bridges to the surface.", "scale": "The calculation gives only differences, so each functional is made to match one measured line of each element, which no shift depends on: Si 2p3/2 at 107.1 eV in SiH4 gas (our estimate from the 107.3 eV that Ozaki et al., 2016 give for Si 2p, which we take for the doublet's centre); N 1s at 405.52 eV in NH3 gas (as given by Jana and Herbert, 2023).", "known_errors": "Our lab check was on OH, water and small molecules on oxides, half of them on TiO₂. r²SCAN missed 14 measured shifts between two lines of one element in one sample by 0.30 eV on average, or 11% of their mean size (HSE06 by 0.31 eV and PBEsol by 0.29 eV), and by 1.1 at most, and had the right sign in 14 of the 14 of 0.2 eV or more. It missed 4 distances between lines of unlike elements by 0.34 eV on average, or 0.16% (HSE06 by 0.26 eV and PBEsol by 0.53 eV), and by 0.5 at most. That met our own marks. It had no case like this one, with such a species on this sort of substrate, so these values' errors may be larger. On the molecules by which we chose the PAW files, r²SCAN's shifts differed on average from those of all-electron PySCF, whose whole core relaxes, by 0.18 eV for Si (7%; 6 molecules; 0.11 eV in the final-state part alone) and 0.04 eV for N (1%; 8 molecules; 0.02 eV in the final-state part alone). In tests on a few insulators and semiconductors, a line moved by 0.03 eV on average and 0.16 at most with the holes twice as far apart, at the same coverage (21 holes, in PBEsol); by 0.03 eV on average and 0.10 at most with a thicker slab (9 holes, in PBEsol); by 0.01 eV on average and 0.08 at most with a finer k-mesh (15 holes, in PBEsol); by 0.03 eV on average and 0.13 at most with a cutoff of 600 eV and exact projectors (9 holes, in r²SCAN). Between our thin slabs of one compound, the distance of the substrate's own lines from each other varies by up to about 0.4 eV (0.7 in SrTiO₃). No shift of a surface species from a free molecule was checked against measurements, and such a one also has the error of the face's vacuum level. The lines are for this coverage, and include the field of the species in the other cells. In three PBEsol tests outside metals, a quarter of the coverage moved a line by 0.14 to 0.37 eV, or 14 to 27% of the species' change to the vacuum level. A line also depends on its structure: bonds 0.02 Å shorter moved one molecule's Hf 4f by 0.22 eV.", "substrate": {"about": "Its own lines are of a hole on one atom near the clean slab's middle, which is only 4 Å under its outermost atoms, moved by their initial-state shifts to the mean of that element's atoms there.", "binding_energy_eV": {"Si 2p3/2": {"r²SCAN": 104.67, "HSE06": 104.68, "PBEsol": 104.55}, "N 1s": {"r²SCAN": 400.42, "HSE06": 400.44, "PBEsol": 400.55}}, "standard_deviation_of_those_atoms'_levels_in_r²SCAN_eV": {"Si": 0.05, "N": 0.1}, "electronic_permittivity_in_the_slab's_middle_in_r²SCAN": 4.0, "change_of_the_vacuum_level_from_the_clean_face's_in_r²SCAN_eV": 0.3}, "lines": [{"line": "Si 2p3/2", "atom": "Si1", "which_is": "Si in SiH3, bonded to 3 H, and to N of the surface", "atoms_like_it_with_itself": 1, "bond_lengths_ang": {"H": [1.49, 1.49, 1.49], "surface N": [1.71]}, "height_over_the_clean_face's_outermost_heavy_atom_ang": 1.6, "binding_energy_eV": {"r²SCAN": 105.19, "HSE06": 105.21, "PBEsol": 105.11}, "shifts": [{"from": "the substrate's own line", "eV": {"r²SCAN": 0.52, "HSE06": 0.54, "PBEsol": 0.56}, "initial-state_part_in_r²SCAN_eV": -0.06, "final-state_part_in_r²SCAN_eV": 0.58}, {"from": "free Si2H6's Si bonded to 3 H and Si", "eV": {"r²SCAN": -1.39, "HSE06": -1.38, "PBEsol": -1.51}, "initial-state_part_in_r²SCAN_eV": -0.54, "final-state_part_in_r²SCAN_eV": -0.85}], "in_r²SCAN": {"bader_charge_without_and_with_the_hole_e": [2.75, 2.1], "species'_gain_of_bader_electrons_with_the_hole": 0.37, "correction_for_the_hole's_images_already_included_eV": 2.29}}, {"line": "N 1s", "atom": "N2", "which_is": "surface N bonded to H and Si, and to Si of the species", "atoms_like_it_with_itself": 1, "bond_lengths_ang": {"H": [1.02], "Si": [1.73], "species Si": [1.71]}, "hydrogen_bonds": ["donated to N, 2.03 Å from the H"], "height_over_the_clean_face's_outermost_heavy_atom_ang": 0.0, "binding_energy_eV": {"r²SCAN": 401.54, "HSE06": 401.54, "PBEsol": 401.6}, "shifts": [{"from": "the substrate's own line", "eV": {"r²SCAN": 1.12, "HSE06": 1.11, "PBEsol": 1.05}, "initial-state_part_in_r²SCAN_eV": 0.59, "final-state_part_in_r²SCAN_eV": 0.53}], "in_r²SCAN": {"bader_charge_without_and_with_the_hole_e": [-2.03, -1.6], "correction_for_the_hole's_images_already_included_eV": 2.11}}], "agreement_of_the_functionals": {"shifts_whose_sign_they_agree_on": 3, "shifts_whose_sign_they_disagree_on": 0, "their_mean_span": "0.08 eV, or 8% of the shifts' mean size"}, "clean_face's_top_atoms'_binding_energies_in_r²SCAN_eV": ["N bonded to 2 H and Si, 0.0 Å deep: 402.16", "Si bonded to 4 N, 1.4 Å deep: 104.83", "N bonded to H and 2 Si, 1.5 Å deep: 400.95", "N bonded to 3 Si, 1.2 Å deep: 400.59", "Si bonded to 4 N, 2.9 Å deep: 104.71", "N bonded to 3 Si, 2.9 Å deep: 400.64"], "structure": {"about": "In Å, with z along the outward normal. The atoms with lines are numbered, and the rest of the species and the slab's nearest atoms follow.", "cell_ang": [[13.158, 0.0, 0.0], [-6.579, 11.395, 0.0], [0.0, 0.0, 21.0]], "atoms": ["Si1 0.00 0.00 0.00", "N2 -0.38 -0.58 -1.56", "H 1.41 0.48 0.12", "H -0.86 1.14 0.42", "H -0.18 -1.10 0.98", "H -0.54 -1.58 -1.65", "Si -0.83 0.29 -2.98", "H -1.75 2.87 -0.72", "H 1.55 2.70 -0.71", "H 1.86 -0.11 -2.35", "N -0.17 1.87 -2.79", "H 3.73 0.14 -1.40", "N -2.52 0.50 -3.06", "H 0.61 -3.11 -2.41", "N -0.17 -3.01 -3.05", "N -0.41 -0.55 -4.43", "N 1.98 3.02 -1.57", "N -2.22 3.16 -1.56", "H -2.87 1.17 -2.37", "N 2.20 0.53 -3.06", "H -3.62 -0.60 -1.43", "Si 0.31 -2.12 -4.44", "Si 1.54 2.11 -2.97", "H 2.96 3.23 -1.44", "N 4.36 -0.63 -1.56"]}, "run_times": ["the ground state of a slab in VASP, in PBEsol and then r²SCAN and then HSE06, with its answer to a field (162 atoms): 1,750 s on 16 vCPUs (AMD EPYC).", "a core hole of a slab in VASP, in PBEsol and then r²SCAN and then HSE06, 2 runs (162 atoms): 679 to 1,084 s each on 16 vCPUs (AMD EPYC)."]}